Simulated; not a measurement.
{"formula": "MgIr4Zn8", "space_group": "I4/mmm", "property": "relaxed structure and formation energy", "method": {"name": "r²SCAN", "program": "our DFT code", "known_error": "On alloys and other crystals with few anions or none in our tests, it missed measured formation enthalpies by 0.05 eV per atom and volumes by 1.5% on average. Its competing phases and elements may have used any of our builds. Put on one zero, their energies agreed within 0.13 meV per atom in nine of ten, but about one magnetic run in fifty ended in another state."}, "notes": ["A learned potential took the relaxation's first steps, and DFT finished it. No distortion of lower symmetry was looked for, except any that an order of spins or orbitals brings, so the crystal may be unstable against one.", "The values with spin–orbit coupling rest on a further run, with no atom moved. All the others leave it out. In our tests on six compounds, our DFT code and VASP differed by 0.01 eV per atom on average in the coupling's effect on the formation energy.", "The hull is built from a list of measured and predicted phases of these elements, in the same method. Most of those were relaxed by a learned potential and then loosely by DFT, which in a few left the potential's cell as it was.", "In our tests the cohesive energies of 22 transition metals missed by 0.4 eV per atom on average, and a compound carries its elements' errors in proportion.", "The states at the Fermi level are averaged over about 0.1 eV.", "A label such as Zn1 counts that element's sites, in the structure's order.", "The formation energy is relative to hcp Mg, fcc Ir and hcp Zn.", "Our list of phases has no other structure of this formula, so none was compared."], "values": {"formation_energy_eV_per_atom": -0.274, "energy_above_hull_meV_per_atom": 50, "cohesive_energy_eV_per_atom": 3.5, "band_gap_eV": 0.0, "states_at_fermi_level_per_eV_per_atom": 0.29, "unenhanced_sommerfeld_coefficient_mJ_per_K2_per_mol_of_atoms": 0.68, "density_g_per_cm3": 10.88, "volume_Å3_per_atom": 15.45, "magnetic_order": "none", "formation_energy_with_spin_orbit_eV_per_atom": -0.262, "band_gap_with_spin_orbit_eV": 0.0, "states_at_fermi_level_with_spin_orbit_per_eV_per_atom": 0.32, "dimensions_of_bonding": 3, "is_polar": false, "nearest_neighbours_Å": {"Ir–Zn": 2.54, "Mg–Zn": 2.65}, "neighbours": {"Mg": "12 Zn (4 at 2.65 and 8 at 3.44 Å) and 8 Ir at 3.30 Å", "Ir": "8 Zn (4 at 2.54 and 4 at 2.59 Å) and 2 Ir at 2.80 Å", "Zn1": "4 Ir at 2.59 Å, 1 Mg at 2.65 Å and 5 Zn (2 at 2.75, 2 at 2.88 and 1 at 3.17 Å)", "Zn2": "4 Ir at 2.54 Å, 6 Zn (2 at 2.75, 2 at 2.81 and 2 at 2.88 Å) and 2 Mg at 3.44 Å"}, "lowest_mixture_of_other_formulas": [{"formula": "Ir4Zn9", "space_group": "I4/mmm", "share_of_atoms": 0.769, "formation_energy_eV_per_atom": -0.305, "structure_is_from": "our own calculations"}, {"formula": "MgIrZn", "space_group": "Imma", "share_of_atoms": 0.195, "formation_energy_eV_per_atom": -0.384, "structure_is_by_analogy": true}, {"formula": "Mg2IrZn3", "space_group": "R-3m", "share_of_atoms": 0.035, "formation_energy_eV_per_atom": -0.386, "structure_is_from": "Alexandria"}], "energy_above_that_mixture_meV_per_atom": 50}, "structure": {"cell": {"a": 8.466, "c": 5.605}, "sites": [["Mg", "2a", 0, 0, 0], ["Ir", "8f", 0.25, 0.25, 0.25], ["Zn", "8i", 0.3126, 0, 0], ["Zn", "8j", 0.2653, 0.5, 0]], "relaxed_in": "r²SCAN", "before_relaxation": {"source": "a guess, made by putting other elements into a known structure and scaling its cell", "space_group": "I4/mmm", "cell": {"a": 8.566, "c": 5.561}, "sites": [["Mg", "2a", 0, 0, 0], ["Ir", "8f", 0.25, 0.25, 0.25], ["Zn", "8i", 0.327, 0, 0], ["Zn", "8j", 0.2681, 0.5, 0]]}}, "notes_on_the_results": {"notes": ["No lower state came from starting with parallel spins."]}, "run_times": {"relaxation_and_ground_state": ["The learned potential PET-MAD, first guess at the structure, which DFT may not use (13 atoms): 13 s on 4 vCPUs (AMD EPYC).", "Our DFT code, r²SCAN single point, 5 runs (13 atoms): from 10 s (180 k-points, light settings) to 23 s (180 k-points, spin-polarised, light settings) on 4 vCPUs (AMD EPYC), summing to 85 s.", "Our DFT code, r²SCAN relaxation (13 atoms, 256 k-points, 6 steps): 12 s on 16 vCPUs (AMD EPYC).", "Our DFT code, r²SCAN single point with band energies (13 atoms, 256 k-points, bands at 139 k-points): 15 s on 16 vCPUs (AMD EPYC).", "Our DFT code, r²SCAN single point with density of states (13 atoms, 5×5×5 k-mesh, 10×10×10 k-mesh for the density of states): 12 s on 16 vCPUs (AMD EPYC).", "Our DFT code, r²SCAN+SOC single point with density of states (13 atoms, 5×5×5 k-mesh, 10×10×10 k-mesh for the density of states): 32 s on 16 vCPUs (AMD EPYC).", "Together these used 25 vCPU-minutes."]}}